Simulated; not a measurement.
{"formula": "Sr2NiIr3Sb4", "space_group": "P-4m2", "property": "orbital make-up of the electronic states", "method": {"name": "r²SCAN, with Löwdin's projections of the states", "program": "our DFT code", "known_error": "In our tests on 61 crystals, our DFT code and VASP agreed within 0.05 eV on a centre and 1 point on a share nine times in ten, but another choice of orbitals often changes a share by 10 to 60% of itself, and typically moves a centre by 0.1 eV, or by 0.3 for an early metal's d and 0.7 for a metal's p."}, "notes": ["Our DFT code projects the states on free atoms' orbitals, made orthogonal by Löwdin's method, and our own script averages over energy, so counts and shares are approximate.", "A shell's centre is the mean energy of the middle 80% of its filled states, over all its element's atoms, and its marks are the means around their 10% and 90% points. Its count includes its share of the bonds, so a formally empty shell has one too.", "Energies are from the Fermi level, and states are counted down to −12 eV, or −17 for Sb 5s and Sb 5p. A shell may have gaps between its marks, so its centre is a mean and needn't be a level. Weight in a distant band can pull a mark far out, and the centre too.", "Densities of states are of both spins, and are converged to about 5%, except beside narrow peaks and in dips. Those at the Fermi level are averaged over about 0.1 eV, so beside a steep edge they take in its tail.", "The rest of the states lies in shells that aren't named, such as most elements' outer s, or in no orbital, as between the atoms. Most metals' empty p shells aren't projected on, so their neighbours' counts and shares take in part of that weight.", "The empty d shell of Sr is projected on for the shares, and not for the counts.", "The d shell of Sr is wide enough to take in part of the neighbours' states, so its weight at the Fermi level can be too high.", "These states are calculated without spin–orbit coupling, which would split Ir 5d and Sb 5p."], "values": {"filled_shells": {"Ni 3d": {"electrons_per_atom": 9.0, "centre_eV": -1.61, "lower_mark_eV": -2.8, "upper_mark_eV": -0.7}, "Ir 5d": {"electrons_per_atom": 8.4, "centre_eV": -2.77, "lower_mark_eV": -4.9, "upper_mark_eV": -1.0}, "Sb 5s": {"electrons_per_atom": 1.6, "centre_eV": -10.23, "lower_mark_eV": -11.7, "upper_mark_eV": -5.3}, "Sb 5p": {"electrons_per_atom": 3.6, "centre_eV": -3.97, "lower_mark_eV": -6.2, "upper_mark_eV": -0.8}}, "states_at_the_fermi_level_per_eV_per_atom": 0.53, "mean_states_per_eV_per_atom_in_ranges_from_the_fermi_level": {"−1.5 to 0 eV": 0.77, "−0.3 to 0 eV": 0.59, "0 to 0.3 eV": 0.47, "0 to 1.5 eV": 0.39}, "shares_at_the_fermi_level_percent": {"Ir 5d": 34, "Sb 5p": 27, "Ni 3d": 16, "Sr 4d": 14, "Sb 5s": 2, "the rest": 8}, "states_at_the_fermi_level_per_eV_per_atom_of_its_element": {"Sr 4d": 0.37, "Ni 3d": 0.83, "Ir 5d": 0.6, "Sb 5s": 0.03, "Sb 5p": 0.36}}, "structure": {"cell": {"a": 4.608, "c": 10.366}, "sites": [["Sr", "2g", 0, 0.5, 0.2461], ["Ni", "1a", 0, 0, 0], ["Ir", "1b", 0.5, 0.5, 0], ["Ir", "2g", 0, 0.5, 0.6226], ["Sb", "1c", 0.5, 0.5, 0.5], ["Sb", "1d", 0, 0, 0.5], ["Sb", "2g", 0, 0.5, 0.8766]], "relaxed_in": "r²SCAN", "starting_structure": "a calculated one from the Alexandria database"}, "ground_state": {"method": "r²SCAN", "program": "our DFT code", "energy_above_hull_meV_per_atom": 40, "magnetic_order": "none"}, "notes_on_the_results": {"notes": ["Within 1.5 eV of the Fermi level the density of states, per eV and atom and averaged over about 0.1 eV, is highest (1.53) at the lower end of that range. Within 1.5 eV of the Fermi level it is lowest (0.21) at +1.40 eV."]}, "run_times": {"this_property": ["Our DFT code, r²SCAN single point with density of states, 2 runs (10 atoms, 256 k-points, 1,372-point k-mesh for the density of states): 40 to 42 s each on 16 vCPUs (AMD EPYC).", "Of these, the runs added for the analysis of the shells (methods run: r²SCAN) used 11 vCPU-minutes.", "Of these, the runs added for the analysis of the Fermi level (methods run: r²SCAN) used 11 vCPU-minutes.", "A calculation may also rest on runs that weren't added for it."]}}